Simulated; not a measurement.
{"formula": "CaSnSe3", "space_group": "R-3", "property": "refractive index and optical absorption", "method": {"name": "r²SCAN+rVV10 by independent particles, moved to HSE06's gap, without excitons, local fields, phonons or spin–orbit coupling", "program": "dft", "known_error": "In our tests on 54 crystals with direct gaps over 1.2 eV, it missed the refractive index measured below the gap by 3% on average, while Abbe numbers were about a quarter too high, and absorption near the edge was often only half the measured."}, "notes": ["The onsets share the error of HSE06's gap. In our tests on 150 semiconductors to which it gave 1 to 4 eV, HSE06 missed the measured gap by 0.3 eV on average, and was up to about 1 eV too narrow in ionic ones.", "The remaining notes are on the crystal's structure and ground state.", "The gap in r²SCAN+rVV10 is typically 20 to 30% too narrow, by our tests."], "caution": "Some of these results are doubtful; see the notes after them.", "structure": {"cell": {"a": 6.995, "c": 19.361}, "sites": [["Ca", "6c", 0, 0, 0.1437], ["Sn", "6c", 0, 0, 0.3416], ["Se", "18f", 0.0166, 0.3792, 0.9201]], "relaxed_in": "r²SCAN+rVV10", "starting_structure": "a calculated one from the Alexandria database"}, "values": {"refractive_index_at_long_wavelengths": 2.79, "electronic_permittivity": 7.79, "refractive_index_at_589_nm": 3.55, "refractive_index_at_589_nm_by_polarisation": {"across c": 3.53, "along c": 3.59}, "birefringence_at_long_wavelengths": 0.071, "birefringence_at_589_nm": 0.061, "abbe_number": null, "onset_of_direct_absorption_at_1_per_μm_eV": 1.85, "onset_above_band_gap_eV": 0.23, "onset_of_direct_absorption_at_10_per_μm_eV": 2.17, "direct_absorption_at_589_nm_per_μm": 6.6, "efficiency_of_an_ideal_solar_cell_0.5_μm_thick_by_direct_absorption_percent": 21.9}, "ground_state": {"method": "r²SCAN+rVV10", "program": "dft", "energy_above_hull_meV_per_atom": 110, "magnetic_order": "none"}, "notes_on_the_results": {"notes": ["Every transition is moved up by 0.36 eV, which makes the least direct gap 1.83 eV, as in HSE06. The band gap in HSE06 is 1.61 eV, and without phonons nothing is absorbed between the two.", "The transition across r²SCAN+rVV10's least direct gap, at Γ, is allowed: its Kane energy 2|p|²/m is 4.66 eV, as a mean over polarisations (7.0 across c and 0.00 along c). That is summed over the 2 transitions within about 0.03 eV of the lowest. Another strong transition lies only 0.13 eV higher, and isn't counted.", "Some polarisation reaches 1 per μm at 1.83 eV, and at 1.96 eV all of them do, a spread of 0.12 eV. By axis, it is first reached at 1.83 eV across c and 1.96 eV along c.", "Up to 9 eV, the mean ε₂, smoothed by 0.1 eV, has peaks of 7.3 at 2.9 eV and 15 at 5.1 eV.", "Light of 589 nm lies above the direct gap, so the index there is the real part of a complex one, which we haven't tested and which can change fast with the wavelength. The mean index doesn't rise from 656 nm to 486, where it is 3.35 and 3.16, so it has no Abbe number.", "Sunlight (AM1.5G) offers 25.0 mA/cm² above the band gap of 1.61 eV, of which a film 500 nm thick on a mirror, with no reflection at its front, absorbs 18.2 by direct transitions. With only the radiative loss of a perfect absorber with that gap, a film's efficiency would be 21.9%.", "Spin–orbit coupling, which is left out, narrows the least direct gap by 0.13 eV, and may move the onsets by as much."]}, "run_times": {"this_property": ["HSE06 single point with band energies (10 atoms, 4×4×4 k-mesh, bands at 3 k-points): 33 s on 16 vCPUs (AMD EPYC).", "r²SCAN+rVV10 single point with independent-particle optics (10 atoms, 4×4×4 k-mesh, 132 bands, k·p interpolation between the k-points): 70 s on 4 vCPUs (AMD EPYC).", "r²SCAN+rVV10 single point with independent-particle optics (10 atoms, 4×4×4 k-mesh, 1 k-point for the optics, 26 empty bands): 29 s on 4 vCPUs (AMD EPYC).", "Together these used 15 vCPU-minutes."]}}